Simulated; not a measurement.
{"formula": "Sc2NiAl8", "space_group": "P4/mmm", "property": "optical response and colour of a metal", "method": {"name": "r²SCAN", "program": "dft", "known_error": "In our tests on 21 metals, its reflectance near 633 nm missed the measured one by 4 percentage points in the median, but by 19 to 28 in copper, TiN and AuAl₂, and in an earlier test by 38 in VN."}, "notes": ["The spectrum is that of independent particles, without local fields or spin–orbit coupling. The free electrons' damping isn't calculated, but taken as 0.1 eV. The transitions between bands are smeared by 0.1 eV, and their lifetimes, which would smooth peaks and dips, are left out.", "A reflectance is a flat surface's at normal incidence, and the colour is that of its mirror reflection in daylight. They and ε are means over polarisations. The film is free-standing and has that mean ε, and the sunlight is AM1.5G. The sphere is far smaller than the wavelength, and a value for a range is a mean over photon energy.", "The lowest plasmon is taken as the first energy at which ε₁ rises through zero with an ε₂ under 2, or under 5 if that zero is sharp. The strongest peak of energy loss can lie far higher. Over 8 eV ε₁ often grazes zero, so the plasmon can be many eV wide, and another zero could have counted. Its energy hasn't been tested against measurement."], "structure": {"cell": {"a": 4.111, "c": 10.694}, "sites": [["Sc", "2g", 0, 0, 0.311], ["Ni", "1a", 0, 0, 0], ["Al", "2e", 0, 0.5, 0.5], ["Al", "2h", 0.5, 0.5, 0.3071], ["Al", "4i", 0, 0.5, 0.1233]], "relaxed_in": "r²SCAN", "starting_structure": "a calculated one from the Alexandria database"}, "values": {"unscreened_plasma_energy_of_free_electrons_eV": 4.86, "least_unscreened_plasma_energy_over_polarisations_eV": 3.04, "polarisation_of_plasmon_and_onset": "across c", "lowest_plasmon_eV": 15.96, "interband_onset_eV": null, "reflectance_percent": {"450 nm": 59, "550 nm": 57, "633 nm": 55, "650 nm": 55}, "permittivity_at_633_nm": {"ε1": 7.4, "ε2": 26}, "interband_ε2": {"0.5 eV": 22, "0.75 eV": 24, "1 eV": 25, "1.25 eV": 22, "1.5 eV": 24, "2 eV": 26, "3 eV": 18, "5 eV": 10}, "colour_CIELAB": {"L*": 80, "a*": -2, "b*": -2, "C*": 3}, "sunlight_absorbed_by_an_opaque_piece_percent": 42, "daylight_through_a_10_nm_film_percent": 15, "width_of_hyperbolic_range_eV": 0.0, "absorption_of_a_small_sphere_in_water_um2_per_um3": {"400 to 700 nm": 11, "700 to 1350 nm": 5.2}, "mean_interband_ε2_from_800_to_2500_nm": 23}, "ground_state": {"method": "r²SCAN", "program": "dft", "energy_above_hull_meV_per_atom": 4, "magnetic_order": "none"}, "notes_on_the_results": {"notes": ["The free electrons' plasma energy is 4.86 eV (5.5 across c and 3.0 along c). The plasmon is given for light polarised across c, where the crystal conducts best. That polarisation's ε₁ first rises through zero at 1.14 eV, but with an ε₂ of 19 that is too damped to count as a plasmon. The lowest zero that is sharp, or has little loss, is the plasmon at 15.96 eV.", "Up to 8 eV, the mean ε₂ of the transitions between bands has a local peak of 29 at 2.3 eV. For light polarised across c, the ε₂ of the transitions between bands is already over 1 at 0.3 eV, the lowest energy that is looked at, so no onset is given. A clear window, in which it stays under 1 just above the plasmon, is looked for only where the plasmon lies under 5 eV.", "The absorption of a small sphere of it in water has no strong, clear peak between 0.5 and 5 eV, but rises to 47 μm² per μm³ by 5 eV. The sphere's plasmon needs ε₁ near −3.5 and a small ε₂.", "From 0.43 eV to 1.13 eV, ε₁ is negative for one polarisation and positive for another, and that is the widest of several such stretches. But to count as hyperbolic it has to be larger in size than ε₂ in both, and no such range is 0.05 eV wide. Within that stretch it comes nearest at 0.65 eV, where ε is −46 + 22i across c and 22 + 46i along c."]}, "run_times": {"this_property": ["r²SCAN single point with independent-particle optics (11 atoms, 324 k-points, 70 empty bands): 5.2 min on 4 vCPUs (AMD EPYC)."]}}